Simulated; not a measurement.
{"reaction": "AlMe2(NCO) → AlMe2 + NCO", "what": "Loss of NCO from (isocyanato)dimethylaluminium as a radical, in the gas", "ligands": {"Me": "methyl", "NCO": "isocyanato"}, "about": "Each species is calculated as one uncharged molecule in vacuum, in its lowest form found, whatever its form in a real solid, liquid or vapour. Molecules are chosen to fill series, and some have never been made.", "series": ["Loss of NCO from MMe2(NCO) as a radical, in the gas", "Loss of X from AlMe2X as a radical, in the gas", "Loss of NCO from Al(NCO)Z2 as a radical, in the gas"], "method": {"program": "The DFT code, in Gaussian basis sets, with all electrons and scalar relativity (X2C).", "structures": "Shapes, conformers and spins were searched with the learned potential OrbMol-v2. The lowest few of each spin were then relaxed in PBE0-D3(BJ), which also gave the harmonic vibrations. That used x2c-TZVPPall on C and H, and the energies' basis on other atoms.", "energies": "Single points on those structures, each with a search for lower electronic states, in x2c-TZVPPall (quadruple zeta from K on) with added diffuse functions, and with no counterpoise correction. Open shells are unrestricted, and so is a singlet where that lowers it. Each species has the spin that is lowest in ωB97M-V, which is the main method. ωB97M(2) is a double hybrid.", "CCSD(T)": "On restricted Hartree–Fock orbitals, in x2c-TZVPPall, plus MP2's change on going to x2c-QZVPPall with added diffuse functions. Hf to Hg instead have cc-pwCVTZ-PP and cc-pwCVQZ-PP, with core potentials. The valence is correlated, with any shells just under it, and the rest is frozen. It isn't extrapolated to a complete basis.", "thermal_terms": "An ideal gas at 1 bar, of rigid rotors with PBE0-D3(BJ)'s unscaled harmonic vibrations. The entropy of modes under about 100 cm⁻¹ is damped by Grimme's formula. Only one conformer counts, so entropies and free energies of floppy molecules are rough. All the methods share these terms, and the spin–orbit shift.", "charges_and_bond_orders": "Intrinsic charges and spin populations come from the DFT code's own form of intrinsic atomic orbitals, and bond orders are Wiberg–Mayer indices in similar orbitals.", "spin_orbit_coupling": "Only degenerate radicals' first-order lowering is counted, from their PBE0 orbitals, or for a free atom from the DFT code's built-in PBE atom."}, "check_against_measurements": "This reaction counts as unchecked, as the check had too few cases like it. On 36 measured main-group bond enthalpies (nearly all to H, halogens or alkyls, and none of them to Ga or In), ωB97M-V is off by a mean of 10 kJ/mol (3.1%), and passes the marks that were set beforehand.", "check_of_the_search": "Of 139 random reactions that were searched again, with 2.5 times the effort and other random starts, 0 of 263 species and 2 of 32 saddles came out over 4 kJ/mol lower. The largest fall in a barrier was 41 kJ/mol (13%). The reaction enthalpies moved by a mean of 0.1 kJ/mol (0.04%). That leaves out 1 whose repeat hadn't ended.", "products_less_reactants": {"enthalpy_at_298_K_kJ_per_mol": {"ωB97M-V": 535.4, "PBE0-D3(BJ)": 515.3, "r²SCAN-D4": 511.6, "ωB97M(2)": 534.5, "CCSD(T)": 528.9}, "agreement": "The 5 values agree on its sign. They span 24 kJ/mol, or 4% of ωB97M-V's.", "its_parts_kJ_per_mol": {"ωB97M-V electronic energy": 547.2, "spin–orbit shift": -0.5, "PBE0-D3(BJ) zero-point energy": -13.0, "heating to 298 K": 1.7}, "PBE0-D3(BJ)_entropy_at_298_K_J_per_mol_K": 157, "ωB97M-V_Gibbs_energy_at_1_bar_kJ_per_mol": {"298 K": 489, "500 K": 455, "700 K": 421}, "D3(BJ)_dispersion's_part_of_PBE0's_value_kJ_per_mol": 4.5}, "the_broken_bond_in_PBE0-D3(BJ)": {"ligand": "NCO", "distances_Å": {"Al–N": 1.783}, "bond_order": 0.75, "relaxed_force_constant_N_per_m": 342, "ligand's_intrinsic_charge_e": -0.51, "ligand's_Bader_charge_e": -0.87, "electronic_energy_to_part_the_unrelaxed_fragments_kJ_per_mol": 534, "their_relaxation_afterwards_kJ_per_mol": {"the rest": -4, "the ligand": -3}}, "ceilings_on_the_rate": {"method": "A rough ceiling, as no path was searched: the equilibrium constant, times the rate at which the two products would rejoin if every collision of hard spheres 5 Å across did so, and at most kT/h. A barrier to rejoining, a change of spin or the need to line up makes the real rate lower, perhaps by powers of ten. It's the forward rate alone, in the high-pressure limit, so a small molecule at a reactor's pressure can be far slower, and a surface far faster. The rates aren't checked against measurements, and an error of 10 kJ/mol changes one 8-fold at 300 °C. The methods share their entropies, whose error can be tenfold too, and isn't in the spread.", "200 °C": {"log10_of_the_rate_per_s": {"ωB97M-V": -40.8, "PBE0-D3(BJ)": -38.6, "r²SCAN-D4": -38.2, "ωB97M(2)": -40.7, "CCSD(T)": -40.1}, "spread_across_methods_in_powers_of_ten": 2.6, "in_ωB97M-V": {"set_by": "the products' parting", "ΔH_kJ_per_mol": 535, "log10_of_the_prefactor_of_exp(−ΔH/RT)_per_s": 18.2}}, "300 °C": {"log10_of_the_rate_per_s": {"ωB97M-V": -30.5, "PBE0-D3(BJ)": -28.7, "r²SCAN-D4": -28.3, "ωB97M(2)": -30.4, "CCSD(T)": -29.9}, "spread_across_methods_in_powers_of_ten": 2.2, "in_ωB97M-V": {"set_by": "the products' parting", "ΔH_kJ_per_mol": 534, "log10_of_the_prefactor_of_exp(−ΔH/RT)_per_s": 18.2}}, "400 °C": {"log10_of_the_rate_per_s": {"ωB97M-V": -23.2, "PBE0-D3(BJ)": -21.7, "r²SCAN-D4": -21.4, "ωB97M(2)": -23.2, "CCSD(T)": -22.7}, "spread_across_methods_in_powers_of_ten": 1.8, "in_ωB97M-V": {"set_by": "the products' parting", "ΔH_kJ_per_mol": 533, "log10_of_the_prefactor_of_exp(−ΔH/RT)_per_s": 18.1}}}, "species": [{"species": "AlMe2(NCO)", "name": "(isocyanato)dimethylaluminium", "formula": "C3H6AlNO", "spin": "singlet", "starts_relaxed": {"by the learned potential": 24, "by DFT, until clearly higher": 1}, "in_PBE0-D3(BJ)": {"bonds_to_the_centre": [{"ligand": "Me", "count": 2, "distances_Å": {"Al–C": 1.941}, "bond_order": 0.83, "relaxed_force_constant_N_per_m": 239, "ligand's_intrinsic_charge_e": -0.38}, {"ligand": "NCO", "count": 1, "distances_Å": {"Al–N": 1.783}, "bond_order": 0.75, "relaxed_force_constant_N_per_m": 342, "ligand's_intrinsic_charge_e": -0.51}], "angles_degrees": {"C–Al–C": [127], "C–Al–N": [116]}, "centre's_charge_e": {"intrinsic": 1.26, "Bader": 2.36}, "dipole_moment_D": 3.06, "highest_filled_level_eV": -7.83, "orbital_gap_eV": 6.98, "zero_point_energy_kJ_per_mol": 222.3, "entropy_at_298_K_J_per_mol_K": 387, "strongest_harmonic_infrared_bands_[cm⁻¹,km/mol]": [[694, 76], [727, 125], [754, 221], [1223, 53], [2387, 1673]], "atoms_Å": "Al 0.000 0.000 0.000; C 0.493 -0.501 -1.809; H 0.028 -1.434 -2.133; H 1.577 -0.615 -1.898; H 0.207 0.280 -2.520; C -1.216 -0.936 1.188; H -2.032 -0.280 1.506; H -1.657 -1.824 0.733; H -0.699 -1.248 2.100; O 1.728 3.462 1.487; C 1.244 2.484 1.069; N 0.749 1.485 0.643"}}, {"species": "AlMe2", "name": "dimethylaluminium", "formula": "C2H6Al", "spin": "doublet", "⟨S²⟩_in_ωB97M-V": 0.751, "starts_relaxed": {"by the learned potential": 16, "by DFT, until clearly higher": 1}, "in_PBE0-D3(BJ)": {"bonds_to_the_centre": [{"ligand": "Me", "count": 2, "distances_Å": {"Al–C": 1.969}, "bond_order": 0.87, "relaxed_force_constant_N_per_m": 207, "ligand's_intrinsic_charge_e": -0.38}], "angles_degrees": {"C–Al–C": [118]}, "centre's_charge_e": {"intrinsic": 0.76, "Bader": 1.49}, "centre's_intrinsic_spin_population": 0.82, "dipole_moment_D": 0.43, "highest_filled_level_eV": -4.98, "orbital_gap_eV": 3.22, "zero_point_energy_kJ_per_mol": 182.5, "entropy_at_298_K_J_per_mol_K": 312, "strongest_harmonic_infrared_bands_[cm⁻¹,km/mol]": [[672, 60], [738, 74], [1185, 15], [3021, 20], [3096, 20]], "atoms_Å": "Al 0.000 0.000 0.000; C 1.318 0.238 1.444; H 0.907 0.658 2.362; H 1.767 -0.732 1.685; H 2.128 0.891 1.100; C 0.656 -0.666 -1.733; H 1.182 -1.616 -1.586; H -0.125 -0.820 -2.479; H 1.383 0.043 -2.143"}}, {"species": "NCO", "name": "the neutral radical of the isocyanato ligand", "formula": "CNO", "smiles": "[N]=C=O", "spin": "doublet", "⟨S²⟩_in_ωB97M-V": 0.764}], "run_times": ["search over shapes, conformers and spins, with the learned potential OrbMol-v2, 3 runs (3 to 12 atoms): 10 to 35 s each on 4 vCPUs (AMD EPYC).", "PBE0-D3(BJ) relaxations and vibrations, in the DFT code, 3 runs (3 to 12 atoms): 30 to 129 s each on 4 vCPUs (AMD EPYC, Intel Xeon).", "single points in four functionals, with PBE0's charges and bond orders, in the DFT code, 3 runs (3 to 12 atoms): 20 to 72 s each on 4 vCPUs (AMD EPYC).", "CCSD(T) in a triple-zeta basis, and MP2 in a quadruple-zeta one, in the DFT code (12 atoms): 35 s on 16 vCPUs (AMD EPYC).", "CCSD(T) in a triple-zeta basis, and MP2 in a quadruple-zeta one, in the DFT code (9 atoms): 18 s on 8 vCPUs (AMD EPYC).", "CCSD(T) in a triple-zeta basis, and MP2 in a quadruple-zeta one, in the DFT code (3 atoms): 20 s on 4 vCPUs (AMD EPYC).", "PBE0-D3(BJ) single points of the two unrelaxed fragments, in the DFT code (3 atoms): 12 s on 4 vCPUs (AMD EPYC)."]}